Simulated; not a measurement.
{"material": "CaHfO₃/Ba₀.₅Sr₀.₅Hf₀.₂₅Sn₀.₇₅O₃ on Ba₀.₅Sr₀.₅Hf₀.₂₅Sn₀.₇₅O₃(001)", "family": "junctions of perovskite oxides", "design": {"substrate": "Ba0.5Sr0.5Hf0.25Sn0.75O3", "face": "001", "first": "CaHfO3", "second": "Ba0.5Sr0.5Hf0.25Sn0.75O3"}, "junction": "CaHfO₃/Ba₀.₅Sr₀.₅Hf₀.₂₅Sn₀.₇₅O₃ on Ba₀.₅Sr₀.₅Hf₀.₂₅Sn₀.₇₅O₃(001)", "structure": "perovskite", "substrate": "Ba₀.₅Sr₀.₅Hf₀.₂₅Sn₀.₇₅O₃", "face": "(001)", "method": {"program": "dft", "version": "0.2.0 for most permittivities and relaxations of superlattices", "settings": "PAW at 520 eV. Each layer is relaxed in r²SCAN as a strained bulk crystal. Its band edges are those of a dielectric-dependent hybrid, which is PBE0 with its share of exact exchange set once to the inverse of the layer's electronic permittivity in r²SCAN. r²SCAN adds the shifts from a finer k-mesh and from spin–orbit coupling. The potentials at the atoms of an r²SCAN superlattice line up the two layers, whose middles are held while the interfaces relax, and the barriers are the mean of its two interfaces'."}, "check_against_measurements": {"summary": "The barrier for holes was compared with five measured junctions (Schafranek et al., 2011; Treske et al., 2015; Baniecki et al., 2017; Kim et al., 2019; Hoffmann et al., 2026), which are too few for a verdict. Two of the five are photoemission values that their authors think 0.3 and 0.4 eV too small, and two more junctions were left out since laboratories disagree. Its mean error was 0.58 eV in a value, more than the measured values' mean size of 0.34 eV, and 0.43 eV in a change between two junctions, which beats predicting no change (0.73 eV) only through one of the five. Two barriers calculated as 1.1 eV were measured as 0.16 and 0.30 eV, and one calculated as −0.54 eV as 0.15 eV. HSE06, which hadn't been chosen beforehand, did better on the same five, with 0.37 eV in a value and 0.16 eV in a change. The barrier for electrons did worse than predicting no change, with a mean error of 1.2 eV on six junctions, whose values were derived from valence offsets and gaps, or from tunnelling fits that their authors call underestimates (Kim et al., 2017 and 2019; Cho et al., 2021). Alloys and the gaps are unchecked.", "properties": {"barrier for holes": {"bar": "missed, with too few cases, an error in a change of 0.43 eV, against a bar of 0.35 and 0.73 for predicting no change, and an error in a value of 0.58 eV, against a bar of 0.17", "least_change_taken_as_resolved": "0.75 eV"}}, "failed": {"barrier for electrons": "an error in a change of 0.83 eV, against a bar of 0.13 and 0.27 for predicting no change"}}, "warnings": "An alloy is one small ordered cell, the interfaces are undoped, and the atoms don't vibrate. Whether a layer could be grown, or would relax its strain, separate or take another structure, is untested. Each bulk layer keeps a centre of inversion, so a ferroelectric is calculated unpolarised. The superlattice's free planes can polarise. In five junctions with a titanate, barring their moves in the plane changed the r²SCAN line-up by up to 0.05 eV. Relaxed in the DFT code's r²SCAN, eleven alloys' lattice constants lay from 0.1% below to 0.8% above the interpolated ones, so an alloy's strains can be out by that much. Two B cations in equal amounts are in rock-salt order, whose gap may be far from a random alloy's. The layers share an AO plane at one interface and a BO₂ plane at the other, and the barriers are the mean of the two. Those planes leave no charge even where the cations' valences differ, so any electron gas is left out.", "definitions": "The barrier for electrons is the second layer's conduction edge less the first's, and that for holes is the first's valence edge less the second's. Of the four methods, the last is the result, and the only one that the check against measurements speaks of. The substrate only sets the lattice in the plane. Strain is positive under tension, against a lattice that in an alloy is interpolated linearly between calculated ones.", "barriers_from_the_first_layer_into_the_second_eV": {"r²SCAN": {"electrons": -1.584, "holes": 0.106}, "HSE06": {"electrons": -1.798, "holes": 0.173}, "dielectric-dependent hybrid": {"electrons": -1.821, "holes": 0.182}, "that hybrid with spin–orbit coupling": {"electrons": -1.746, "holes": 0.2}}, "calculated_alignment": "staggered (type II)", "layers": [{"material": "CaHfO₃", "is_an_ordered_model_of_an_alloy": false, "strains_along_the_cell_vectors_in_the_plane_percent": [2.78, 2.78], "principal_strains_in_the_plane_percent": [2.78, 2.78], "strain_along_the_growth_percent": -1.44, "mean_bonds_A": {"Hf–O": 2.104}, "mean_B_O_B_angles_degrees": {"in the plane": 149.9, "across the plane": 143.8}, "electronic_permittivity_r2scan": 4.08, "share_of_exact_exchange": 0.245, "orbitals_of_the_edges_r2scan": {"valence": {"O 2p": 0.985, "Hf 5p": 0.006, "Hf 4f": 0.007}, "conduction": {"O 2p": 0.027, "Hf 5d": 0.973}}, "gap_eV": {"r²SCAN": 4.785, "HSE06": 5.892, "dielectric-dependent hybrid": 6.597, "that hybrid with spin–orbit coupling": 6.509}, "structure_before_relaxing_A": {"symbols": ["O", "O", "O", "O", "O", "O", "O", "O", "O", "O", "O", "O", "Hf", "Hf", "Hf", "Hf", "Ca", "Ca", "Ca", "Ca"], "cell": [[5.798, 0.0, 0.0], [0.0, 5.798, 0.0], [0.0, 0.0, 7.846687]], "positions": [[1.30455, 1.59445, -0.196181], [4.20355, 1.30455, 0.196181], [1.59445, 4.49345, -0.196181], [4.49345, 4.20355, 0.196181], [0.289879, 0.0, 1.961672], [2.609121, 2.899, 1.961672], [1.30455, 1.59445, 4.119525], [4.20355, 1.30455, 3.727162], [1.59445, 4.49345, 4.119525], [4.49345, 4.20355, 3.727162], [-0.289879, 0.0, 5.885015], [3.188879, 2.899, 5.885015], [0.0, 0.0, 0.0], [2.899, 2.899, 0.0], [0.0, 0.0, 3.923343], [2.899, 2.899, 3.923343], [2.899, 0.0, 1.961672], [0.0, 2.899, 1.961672], [2.899, 0.0, 5.885015], [0.0, 2.899, 5.885015]]}, "structure_after_relaxing_A": {"symbols": ["O", "O", "O", "O", "O", "O", "O", "O", "O", "O", "O", "O", "Hf", "Hf", "Hf", "Hf", "Ca", "Ca", "Ca", "Ca"], "cell": [[5.798, 0.0, 0.0], [0.0, 5.798, 0.0], [0.0, 0.0, 7.861852]], "positions": [[1.197763, 1.70251, 7.443037], [4.096763, 1.19649, 0.418815], [1.701237, 4.60151, 7.443037], [4.600237, 4.09549, 0.418815], [0.604335, 0.216342, 1.965463], [2.294665, 3.115342, 1.965463], [1.197763, 1.70251, 4.349741], [4.096763, 1.19649, 3.512111], [1.701237, 4.60151, 4.349741], [4.600237, 4.09549, 3.512111], [5.193665, -0.216342, 5.896389], [3.503335, 2.682658, 5.896389], [0.0, -0.0, -0.0], [2.899, 2.899, -0.0], [0.0, -0.0, 3.930926], [2.899, 2.899, 3.930926], [2.957216, -0.249938, 1.965463], [-0.058216, 2.649062, 1.965463], [2.840784, 0.249938, 5.896389], [0.058216, 3.148938, 5.896389]]}}, {"material": "Ba₀.₅Sr₀.₅Hf₀.₂₅Sn₀.₇₅O₃", "is_an_ordered_model_of_an_alloy": true, "strains_along_the_cell_vectors_in_the_plane_percent": [0.0, 0.0], "principal_strains_in_the_plane_percent": [0.0, 0.0], "strain_along_the_growth_percent": -0.08, "mean_bonds_A": {"Hf–O": 2.069, "Sn–O": 2.059}, "mean_B_O_B_angles_degrees": {"in the plane": 169.5, "across the plane": 165.8}, "electronic_permittivity_r2scan": 4.09, "share_of_exact_exchange": 0.245, "orbitals_of_the_edges_r2scan": {"valence": {"O 2p": 0.993, "Ba 5p": 0.005}, "conduction": {"O 2s": 0.232, "O 2p": 0.171, "Hf 6s": 0.032, "Hf 5d": 0.005, "Sn 5s": 0.467, "Ba 5s": 0.006, "Ba 6s": 0.043, "Sr 5s": 0.038}}, "gap_eV": {"r²SCAN": 3.307, "HSE06": 4.268, "dielectric-dependent hybrid": 4.957, "that hybrid with spin–orbit coupling": 4.963}, "structure_before_relaxing_A": {"symbols": ["O", "O", "O", "O", "O", "O", "O", "O", "O", "O", "O", "O", "Hf", "Sn", "Sn", "Sn", "Ba", "Sr", "Ba", "Sr"], "cell": [[5.798, 0.0, 0.0], [0.0, 5.798, 0.0], [0.0, 0.0, 8.2]], "positions": [[1.30455, 1.59445, -0.20499], [4.20355, 1.30455, 0.20499], [1.59445, 4.49345, -0.20499], [4.49345, 4.20355, 0.20499], [0.289914, 0.0, 2.05], [2.609086, 2.899, 2.05], [1.30455, 1.59445, 4.30499], [4.20355, 1.30455, 3.89501], [1.59445, 4.49345, 4.30499], [4.49345, 4.20355, 3.89501], [-0.289914, 0.0, 6.15], [3.188914, 2.899, 6.15], [0.0, 0.0, 0.0], [2.899, 2.899, 0.0], [0.0, 0.0, 4.1], [2.899, 2.899, 4.1], [2.899, 0.0, 2.05], [0.0, 2.899, 2.05], [2.899, 0.0, 6.15], [0.0, 2.899, 6.15]]}, "structure_after_relaxing_A": {"symbols": ["O", "O", "O", "O", "O", "O", "O", "O", "O", "O", "O", "O", "Hf", "Sn", "Sn", "Sn", "Ba", "Sr", "Ba", "Sr"], "cell": [[5.798, 0.0, 0.0], [0.0, 5.798, 0.0], [-0.001903, 0.006471, 8.193743]], "positions": [[1.388571, 1.527673, 7.980058], [4.315926, 1.429047, 0.12137], [1.480171, 4.375424, 8.072373], [4.407527, 4.276797, 0.213686], [0.19188, 0.092201, 2.061731], [2.604167, 2.844381, 2.057783], [1.372622, 1.531192, 4.329362], [4.325861, 1.433335, 3.959373], [1.470236, 4.371135, 4.23437], [4.423476, 4.273279, 3.864381], [5.604217, -0.08573, 6.132013], [3.191931, 2.960089, 6.13596], [-0.0, -0.0, 0.0], [2.899, 2.899, 0.0], [-0.000951, 0.003235, 4.096872], [2.898049, 2.902235, 4.096872], [2.9086, -0.018772, 2.059423], [-0.003868, 2.862739, 2.072163], [2.887497, 0.025243, 6.13432], [0.001965, 2.941732, 6.12158]]}}], "superlattice": {"thicknesses_A": {"Ba₀.₅Sr₀.₅Hf₀.₂₅Sn₀.₇₅O₃": 22.5, "CaHfO₃": 25.6}, "atoms_held": [1, 3, 6, 8, 11, 14, 17, 20, 23, 26, 29, 31, 34, 36, 39, 42, 45, 48, 51, 53, 56, 59, 63, 66, 70, 73, 76, 79, 82, 85, 89, 92, 95, 98, 102, 105, 108, 111, 115, 118], "structure_before_relaxing_A": {"symbols": ["O", "O", "O", "O", "O", "O", "O", "O", "O", "O", "O", "O", "O", "O", "O", "O", "O", "O", "O", "O", "O", "O", "O", "O", "O", "O", "O", "O", "O", "O", "O", "O", "O", "Hf", "Hf", "Hf", "Sn", "Sn", "Sn", "Sn", "Sn", "Sn", "Sn", "Sn", "Ba", "Ba", "Ba", "Sr", "Sr", "Sr", "Ba", "Ba", "Sr", "Sr", "Sr", "O", "O", "O", "O", "O", "O", "O", "O", "O", "O", "O", "O", "O", "O", "O", "O", "O", "O", "O", "O", "O", "O", "O", "O", "O", "O", "O", "O", "O", "O", "O", "O", "O", "O", "O", "O", "O", "O", "O", "Hf", "Hf", "Hf", "Hf", "Hf", "Hf", "Hf", "Hf", "Hf", "Hf", "Hf", "Hf", "Hf", "Ca", "Ca", "Ca", "Ca", "Ca", "Ca", "Ca", "Ca", "Ca", "Ca", "Ca", "Ca", "Ca"], "cell": [[5.798, 0.0, 0.0], [0.0, 5.798, 0.0], [-0.005233, 0.017795, 48.083812]], "positions": [[1.385241, 1.538997, 47.870127], [1.388571, 1.527673, 7.980058], [1.386668, 1.534144, 16.173801], [4.314023, 1.435518, 8.315113], [4.31212, 1.441989, 16.508856], [1.476841, 4.386748, 47.962442], [1.480171, 4.375424, 8.072373], [1.478268, 4.381895, 16.266116], [4.405624, 4.283268, 8.407429], [4.403721, 4.289739, 16.601172], [0.19188, 0.092201, 2.061731], [0.189977, 0.098672, 10.255474], [0.188074, 0.105143, 18.449217], [2.604167, 2.844381, 2.057783], [2.602264, 2.850852, 10.251526], [2.600361, 2.857323, 18.445269], [1.372622, 1.531192, 4.329362], [1.370719, 1.537663, 12.523105], [1.368816, 1.544134, 20.716848], [4.325861, 1.433335, 3.959373], [4.323958, 1.439806, 12.153116], [4.322055, 1.446277, 20.346859], [1.470236, 4.371135, 4.23437], [1.468333, 4.377606, 12.428113], [1.46643, 4.384077, 20.621856], [4.423476, 4.273279, 3.864381], [4.421573, 4.27975, 12.058124], [4.41967, 4.286221, 20.251867], [5.604217, 5.71227, 6.132013], [5.602314, 5.718741, 14.325756], [3.191931, 2.960089, 6.13596], [3.190028, 2.96656, 14.329703], [3.188125, 2.973031, 22.523446], [-0.0, 0.0, -0.0], [5.796097, 0.006471, 8.193743], [5.794194, 0.012942, 16.387486], [2.897097, 2.905471, 8.193743], [2.895194, 2.911942, 16.387486], [5.797049, 0.003235, 4.096872], [5.795146, 0.009706, 12.290615], [5.793243, 0.016177, 20.484358], [2.898049, 2.902235, 4.096872], [2.896146, 2.908706, 12.290615], [2.894243, 2.915177, 20.484358], [2.9086, 5.779228, 2.059423], [2.906697, 5.785699, 10.253166], [2.904794, 5.79217, 18.446909], [5.794132, 2.862739, 2.072163], [5.792229, 2.86921, 10.265906], [5.790326, 2.875681, 18.459649], [2.887497, 0.025243, 6.13432], [2.885594, 0.031714, 14.328063], [0.001965, 2.941732, 6.12158], [6.2e-05, 2.948203, 14.315323], [-0.001841, 2.954674, 22.509066], [1.19253, 1.720305, 24.079441], [1.19253, 1.720305, 31.941293], [1.19253, 1.720305, 39.803145], [4.09153, 1.214285, 24.917071], [4.09153, 1.214285, 32.778923], [4.09153, 1.214285, 40.640775], [4.096763, 1.19649, 0.418815], [1.696004, 4.619305, 24.079441], [1.696004, 4.619305, 31.941293], [1.696004, 4.619305, 39.803145], [4.595004, 4.113285, 24.917071], [4.595004, 4.113285, 32.778923], [4.595004, 4.113285, 40.640775], [4.600237, 4.09549, 0.418815], [0.599102, 0.234137, 26.463719], [0.599102, 0.234137, 34.325571], [0.599102, 0.234137, 42.187423], [2.289432, 3.133137, 26.463719], [2.289432, 3.133137, 34.325571], [2.289432, 3.133137, 42.187423], [1.19253, 1.720305, 28.847997], [1.19253, 1.720305, 36.709849], [1.19253, 1.720305, 44.571701], [4.09153, 1.214285, 28.010367], [4.09153, 1.214285, 35.872219], [4.09153, 1.214285, 43.734071], [1.696004, 4.619305, 28.847997], [1.696004, 4.619305, 36.709849], [1.696004, 4.619305, 44.571701], [4.595004, 4.113285, 28.010367], [4.595004, 4.113285, 35.872219], [4.595004, 4.113285, 43.734071], [5.188432, 5.599453, 22.532793], [5.188432, 5.599453, 30.394645], [5.188432, 5.599453, 38.256497], [5.188432, 5.599453, 46.118349], [3.498102, 2.700453, 30.394645], [3.498102, 2.700453, 38.256497], [3.498102, 2.700453, 46.118349], [5.792767, 0.017795, 24.498256], [5.792767, 0.017795, 32.360108], [5.792767, 0.017795, 40.22196], [2.893767, 2.916795, 24.498256], [2.893767, 2.916795, 32.360108], [2.893767, 2.916795, 40.22196], [2.899, 2.899, -0.0], [5.792767, 0.017795, 28.429182], [5.792767, 0.017795, 36.291034], [5.792767, 0.017795, 44.152886], [2.893767, 2.916795, 28.429182], [2.893767, 2.916795, 36.291034], [2.893767, 2.916795, 44.152886], [2.951983, 5.565857, 26.463719], [2.951983, 5.565857, 34.325571], [2.951983, 5.565857, 42.187423], [5.734551, 2.666857, 26.463719], [5.734551, 2.666857, 34.325571], [5.734551, 2.666857, 42.187423], [2.835551, 0.267733, 22.532793], [2.835551, 0.267733, 30.394645], [2.835551, 0.267733, 38.256497], [2.835551, 0.267733, 46.118349], [0.052983, 3.166733, 30.394645], [0.052983, 3.166733, 38.256497], [0.052983, 3.166733, 46.118349]]}, "structure_after_relaxing_A": {"symbols": ["O", "O", "O", "O", "O", "O", "O", "O", "O", "O", "O", "O", "O", "O", "O", "O", "O", "O", "O", "O", "O", "O", "O", "O", "O", "O", "O", "O", "O", "O", "O", "O", "O", "Hf", "Hf", "Hf", "Sn", "Sn", "Sn", "Sn", "Sn", "Sn", "Sn", "Sn", "Ba", "Ba", "Ba", "Sr", "Sr", "Sr", "Ba", "Ba", "Sr", "Sr", "Sr", "O", "O", "O", "O", "O", "O", "O", "O", "O", "O", "O", "O", "O", "O", "O", "O", "O", "O", "O", "O", "O", "O", "O", "O", "O", "O", "O", "O", "O", "O", "O", "O", "O", "O", "O", "O", "O", "O", "O", "Hf", "Hf", "Hf", "Hf", "Hf", "Hf", "Hf", "Hf", "Hf", "Hf", "Hf", "Hf", "Hf", "Ca", "Ca", "Ca", "Ca", "Ca", "Ca", "Ca", "Ca", "Ca", "Ca", "Ca", "Ca", "Ca"], "cell": [[5.798, 0.0, 0.0], [0.0, 5.798, 0.0], [-0.005233, 0.017795, 48.083812]], "positions": [[1.258859, 1.679442, 47.746486], [1.388571, 1.527673, 7.980058], [1.396247, 1.51673, 16.179648], [4.314023, 1.435518, 8.315113], [4.324468, 1.45542, 16.540787], [1.686827, 4.596889, 47.739506], [1.480171, 4.375424, 8.072373], [1.454001, 4.355875, 16.226781], [4.405624, 4.283268, 8.407429], [4.385349, 4.298026, 16.600939], [0.240716, 0.095053, 2.060435], [0.189977, 0.098672, 10.255474], [0.247403, 0.075164, 18.455317], [2.580807, 2.879987, 2.05689], [2.602264, 2.850852, 10.251526], [2.533132, 2.915638, 18.463829], [1.394784, 1.498248, 4.340887], [1.370719, 1.537663, 12.523105], [1.373372, 1.571058, 20.798962], [4.346488, 1.448422, 3.948559], [4.323958, 1.439806, 12.153116], [4.284182, 1.391538, 20.217149], [1.433524, 4.329077, 4.274823], [1.468333, 4.377606, 12.428113], [1.65302, 4.553135, 20.838583], [4.401565, 4.285808, 3.878195], [4.421573, 4.27975, 12.058124], [4.561675, 4.187592, 20.18264], [5.596733, 5.722494, 6.134394], [5.602314, 5.718741, 14.325756], [3.198939, 2.94883, 6.138015], [3.190028, 2.96656, 14.329703], [3.325886, 2.747125, 22.4829], [-0.012546, 0.026458, -0.021198], [5.796097, 0.006471, 8.193743], [5.799012, -0.001914, 16.394599], [2.897097, 2.905471, 8.193743], [2.88578, 2.910108, 16.393295], [5.800846, -0.007712, 4.098021], [5.795146, 0.009706, 12.290615], [5.798889, 0.028859, 20.504233], [2.890417, 2.895283, 4.10165], [2.896146, 2.908706, 12.290615], [2.935927, 2.939812, 20.491771], [2.91729, 5.760134, 2.086306], [2.906697, 5.785699, 10.253166], [2.913672, 5.778168, 18.464631], [5.795314, 2.827807, 2.15226], [5.792229, 2.86921, 10.265906], [5.767746, 2.826664, 18.395925], [2.889905, 0.016367, 6.140461], [2.885594, 0.031714, 14.328063], [0.000576, 2.929516, 6.134394], [6.2e-05, 2.948203, 14.315323], [0.033833, 3.067786, 22.417349], [1.236871, 1.703325, 24.141544], [1.19253, 1.720305, 31.941293], [1.197027, 1.720926, 39.793847], [4.132162, 1.252673, 24.867264], [4.09153, 1.214285, 32.778923], [4.098677, 1.225967, 40.646015], [4.151929, 1.240772, 0.20097], [1.740748, 4.66333, 24.081105], [1.696004, 4.619305, 31.941293], [1.692786, 4.620495, 39.795757], [4.613497, 4.127401, 24.864914], [4.595004, 4.113285, 32.778923], [4.590888, 4.123536, 40.639653], [4.627379, 4.093881, 0.315305], [0.593637, 0.224399, 26.456771], [0.599102, 0.234137, 34.325571], [0.610769, 0.24927, 42.182569], [2.296823, 3.158474, 26.451786], [2.289432, 3.133137, 34.325571], [2.27654, 3.141636, 42.180243], [1.194233, 1.724391, 28.832718], [1.19253, 1.720305, 36.709849], [1.18739, 1.741447, 44.586539], [4.091892, 1.222361, 27.989023], [4.09153, 1.214285, 35.872219], [4.096476, 1.230758, 43.745987], [1.690606, 4.619913, 28.851641], [1.696004, 4.619305, 36.709849], [1.714913, 4.649096, 44.565691], [4.597396, 4.117254, 27.997959], [4.595004, 4.113285, 35.872219], [4.590081, 4.136107, 43.712157], [5.27199, 5.733401, 22.479241], [5.186796, 5.605299, 30.390384], [5.188432, 5.599453, 38.256497], [5.225185, 5.588895, 46.10619], [3.496409, 2.703306, 30.38847], [3.498102, 2.700453, 38.256497], [3.473765, 2.755602, 46.099914], [5.826819, 0.015065, 24.485508], [5.792767, 0.017795, 32.360108], [5.796417, 0.023104, 40.21946], [2.892185, 2.932275, 24.490945], [2.893767, 2.916795, 32.360108], [2.891772, 2.922641, 40.21912], [2.948662, 2.935393, -0.015383], [5.790598, 0.020598, 28.423013], [5.792767, 0.017795, 36.291034], [5.808312, 0.024596, 44.143382], [2.896248, 2.928582, 28.421221], [2.893767, 2.916795, 36.291034], [2.886098, 2.935719, 44.140855], [2.955741, 5.592859, 26.420727], [2.951983, 5.565857, 34.325571], [2.966075, 5.57542, 42.193609], [5.739444, 2.665539, 26.444707], [5.734551, 2.666857, 34.325571], [5.724017, 2.674291, 42.186037], [2.849036, 0.279413, 22.468634], [2.831589, 0.2715, 30.390029], [2.835551, 0.267733, 38.256497], [2.868094, 0.291394, 46.127753], [0.057246, 3.16855, 30.387373], [0.052983, 3.166733, 38.256497], [0.042797, 3.16093, 46.169274]]}}, "run_times": ["r²SCAN relaxation of a strained layer in the DFT code, 4 runs (20 atoms): 58 to 67 s each on 16 vCPUs (AMD EPYC, Intel Xeon).", "r²SCAN bands and permittivity of a strained layer in the DFT code, 2 runs (20 atoms): 120 to 157 s each on 16 vCPUs (Intel Xeon).", "r²SCAN, HSE06, dielectric-dependent hybrid and spin–orbit levels of a strained layer in the DFT code, 2 runs (20 atoms): 225 to 306 s each on 16 vCPUs (AMD EPYC, Intel Xeon).", "r²SCAN relaxation of the superlattice (120 atoms): 322 s on 16 vCPUs (Intel Xeon)."]}